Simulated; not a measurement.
{"subject": "Diffusion of one Cu adatom at a close-packed step, with Bi in every second site of its edge, of Cu(100)", "series": ["Cu adatoms at a close-packed step of Cu(100), with a solute in its edge, in which the solute changes"], "substrate": "The cell has Bi₂Cu₇₈ and one adatom, in 10.07 × 11.54 Å at 84°, and is 22.9 Å high. It was cut from the fcc crystal (a = 3.561 Å in r²SCAN+rVV10), with close-packed rows along x, and its lowest 40 atoms are held. The slab is the vicinal (9 1 1) face, whose straight steps have no kinks and lie only four or five rows apart. The added element's arrangement is a chosen model, and wasn't compared with others, such as mixed, clustered or misfitted ones. The clean slab was relaxed in each semilocal method, also from one random shake, which found nothing lower by over 0.02 eV. No other reconstruction was tried, whatever the real face does.", "method": {"r²SCAN+rVV10": "Plane-wave PAW in the DFT code, with a cutoff of 450 eV (the middle of a smooth one), 3 × 3 k-points centred on Γ, Gaussian smearing of 0.15 eV extrapolated to zero, and a dipole correction. Sites and saddles were run without spin, unless a test of each found a lower magnetic state. Each site and saddle is converged to 0.03 eV/Å on DFT's own forces, and each saddle's DFT curvature along its path is negative or nearly zero, unless a doubt says otherwise. Forces had an SCF tolerance of 1e-6 eV an atom, which is looser than the default. Each energy had the default, and the program's search for lower electronic states.", "PBEsol": "Converged in the same way at its own lattice constant (+0.1%), with a cutoff of 420 eV. Its points began at r²SCAN+rVV10's, and it had no search of its own for other sites or paths.", "RPBE": "Converged in the same way at its own lattice constant (+3.2%), with a cutoff of 420 eV. Its points began at r²SCAN+rVV10's, and it had no search of its own for other sites or paths.", "search": "The learned potential PET-MAD-S v1.6.0, corrected to this case's 41 r²SCAN+rVV10 points, proposed the structures. From 33 unlike places it found 8 sites and traced 13 paths between sites, and 4 exchanges with one surface atom, of which DFT followed the lowest if it came within about 0.6 eV of the hops. Every energy here is DFT's, but which sites a saddle joins, and the stability of each point in other directions, rest on that corrected potential.", "left_out": "The energies have no zero-point or thermal part, and no spin–orbit coupling. The cell is neutral, and the surface has no defects but those named."}, "known_errors": ["Against 5 measured barriers along steps, r²SCAN+rVV10's median error is 35% (0.27 eV), and against 10 measured Ehrlich–Schwoebel barriers it is 0.15 eV (120% of their mean size), with 0.68 eV the worst. PBEsol's are 39% and 136%, and RPBE's 30% and 98%. Always guessing the median measured value would err by 18% and 0.05 eV (44%), so both miss our marks. It was noticed afterwards that one measured descent probably counts from a trap at the step's brink. Counted so, r²SCAN+rVV10's median error falls to 0.10 eV (85%), which still misses. Real steps have kinks, at which descent can be easier. On flat faces, mostly of metals, r²SCAN+rVV10's barriers have a median error of 26% against 87 measurements, which misses our mark of 20%.", "Against 26 measured adsorption energies of metal atoms, nearly all on metals, r²SCAN+rVV10's median error is 26% (0.53 eV; always guessing the measured median gives 15%), and it binds too strongly in 21. That misses our mark of 10%.", "A harder search from other starts, begun on another potential, was made for 7 random cases of this sort (1 slower one had not ended, and may do worse). It changed none of 27 barriers by over 0.03 eV, and 1 more had a value in only one of the searches. Rearranged structures are only met by chance, and it met one over 0.1 eV below the usual search's lowest in none of those cases.", "In 4 random cases at steps, one more layer with a finer k-mesh and more vacuum changed barriers by a mean of 0.02 eV (4% of their mean size) and at most 0.05 eV, and adsorption energies by a mean of 0.01 eV (1% or less of their mean size) and at most 0.01 eV. It changed one case's Ehrlich–Schwoebel barriers by more, from +0.09 to -0.06 eV by a hop, and from -0.07 to -0.16 by exchange. Wider terraces weren't tried. "], "meanings": "An adsorption energy is from the clean slab and the free atom, and is negative where the atom binds. The terrace's hop runs along the step, between the first and second rows behind the edge's own. A barrier for descending counts from the lowest site at the brink, or from the terrace's if the brink has none. An Ehrlich–Schwoebel barrier is the descent's saddle less that of the terrace's hop. In an exchange the adatom takes the place of an atom of the edge, and pushes it out to the step's foot. Exchange on the terrace and along the foot isn't covered, though on some (100) faces it is the terrace's easier move.", "doubts": ["Some of these results are doubtful; see the notes after them."], "energies_eV": {"barrier for hopping on the terrace": {"r²SCAN+rVV10": 0.62, "PBEsol": 0.631, "RPBE": 0.507}, "barrier for hopping along the step's foot": {"r²SCAN+rVV10": 0.484, "PBEsol": 0.486, "RPBE": 0.387}, "barrier for descending by a hop": {"r²SCAN+rVV10": 0.91, "PBEsol": 0.872, "RPBE": 0.699}, "Ehrlich–Schwoebel barrier, by a hop": {"r²SCAN+rVV10": 0.585, "PBEsol": 0.525, "RPBE": 0.419}, "barrier for descending by exchange": {"r²SCAN+rVV10": 0.003, "PBEsol": 0.027, "RPBE": 0.025}, "Ehrlich–Schwoebel barrier, by exchange": {"r²SCAN+rVV10": -0.322, "PBEsol": -0.32, "RPBE": -0.255}, "energy at the step's foot, from the terrace": {"r²SCAN+rVV10": -0.363, "PBEsol": -0.367, "RPBE": -0.253}, "adsorption energy at the step's foot": {"r²SCAN+rVV10": -3.763, "PBEsol": -3.72, "RPBE": -2.739}, "adsorption energy in the rearranged structure": {"r²SCAN+rVV10": -4.126}}, "agreement_between_methods": ["The barrier for hopping along the step's foot spans 0.099 eV among these 3 methods, or 22% of their mean size.", "The adsorption energy at the step's foot spans 1.024 eV among these 3 methods, or 30% of their mean size.", "Of descent by a hop and descent by exchange, descent by exchange is lower in r²SCAN+rVV10, PBEsol and RPBE.", "They agree on the sign of each energy that more than one of them gives."], "sites_and_saddles_in_r²SCAN+rVV10": {"terrace site": {"nearest_neighbours_A": "4 Cu at 2.38", "distance_beyond_the_edge's_row_A": -3.71, "height_over_the_edge's_row_A": 1.62, "most_displaced_atom_of_the_slab": "Cu, by 0.04 Å", "adatom's_Bader_charge_e": -0.03, "adatom's_Hirshfeld_moment_muB": 0.0, "change_in_the_work_function_eV": -0.12, "atoms_around_the_adatom_A": "Cu 0.00 0.00 0.00; Cu -1.28 1.47 -1.36; Cu 1.28 1.51 -1.33; Cu -1.28 -1.02 -1.73; Cu 1.28 -1.01 -1.74; Cu 0.00 0.53 -3.29; Cu 0.00 -1.97 -3.67; Cu 2.52 0.53 -3.28; Cu -2.51 0.53 -3.29; Cu 0.01 3.02 -2.90"}, "saddle on the terrace": {"energy_over_the_terrace_site_eV": 0.62, "nearest_neighbours_A": "2 Cu at 2.28", "distance_beyond_the_edge's_row_A": -3.7, "height_over_the_edge's_row_A": 1.87, "most_displaced_atom_of_the_slab": "Cu, by 0.07 Å", "adatom's_Bader_charge_e": 0.01, "adatom's_Hirshfeld_moment_muB": 0.0, "change_in_the_work_function_eV": -0.18, "adatom's_rough_share_of_the_motion_along_the_path": 0.94, "atoms_around_the_adatom_A": "Cu 0.00 0.00 0.00; Cu 0.00 1.55 -1.68; Cu 0.00 -1.00 -2.06; Cu 2.49 1.50 -1.56; Cu -2.49 1.51 -1.56; Cu -2.49 -0.95 -1.96; Cu 2.49 -0.95 -1.96; Cu 1.27 0.56 -3.55; Cu -1.27 0.57 -3.56; Cu 0.00 3.98 -1.28; Cu 0.00 -3.44 -2.39"}, "site at the brink": {"energy_over_the_terrace_site_eV": 0.295, "nearest_neighbours_A": "1 Cu at 2.33, 2 Cu at 2.39, 1 Bi at 2.62", "distance_beyond_the_edge's_row_A": -1.21, "height_over_the_edge's_row_A": 1.53, "most_displaced_atom_of_the_slab": "Bi, by 0.69 Å", "adatom's_Bader_charge_e": -0.02, "adatom's_Hirshfeld_moment_muB": 0.0, "change_in_the_work_function_eV": -0.13, "atoms_around_the_adatom_A": "Cu 0.00 0.00 0.00; Cu 1.22 -1.02 -1.70; Cu -1.35 -1.03 -1.68; Cu -1.34 1.48 -1.31; Bi 1.18 2.29 -0.50; Cu -0.08 0.55 -3.19; Cu 2.39 0.54 -3.21; Cu 3.57 1.42 -1.31; Cu -0.10 -1.95 -3.59; Cu -0.12 3.05 -2.77; Cu -2.63 0.55 -3.19; Cu 3.70 -1.03 -1.69"}, "saddle of the descent by a hop": {"energy_over_the_terrace_site_eV": 1.206, "nearest_neighbours_A": "1 Cu at 2.26, 2 Bi at 2.79", "distance_beyond_the_edge's_row_A": 0.66, "height_over_the_edge's_row_A": 1.99, "most_displaced_atom_of_the_slab": "Cu, by 0.16 Å", "adatom's_Bader_charge_e": 0.08, "adatom's_Hirshfeld_moment_muB": 0.0, "change_in_the_work_function_eV": -0.24, "adatom's_rough_share_of_the_motion_along_the_path": 0.96, "atoms_around_the_adatom_A": "Cu 0.00 0.00 0.00; Cu 0.00 -0.35 -2.23; Bi 2.47 -0.14 -1.28; Bi -2.48 -0.17 -1.27; Cu 0.00 -2.79 -2.43; Cu -1.29 1.29 -3.49; Cu 1.29 1.28 -3.50"}, "saddle of the descent by exchange": {"energy_over_the_terrace_site_eV": 0.298, "nearest_neighbours_A": "1 Cu at 2.30, 1 Cu at 2.36, 1 Cu at 2.45, 1 Bi at 2.61", "distance_beyond_the_edge's_row_A": -1.04, "height_over_the_edge's_row_A": 1.36, "most_displaced_atom_of_the_slab": "Bi, by 0.99 Å, with its neighbours 1 Cu at 2.61, 1 Cu at 2.68, 1 Cu at 2.70, 1 Cu at 2.73, 1 Cu at 2.86 Å", "adatom's_Bader_charge_e": -0.03, "adatom's_Hirshfeld_moment_muB": 0.0, "change_in_the_work_function_eV": -0.06, "adatom's_rough_share_of_the_motion_along_the_path": 0.5, "atoms_around_the_adatom_A": "Cu 0.00 0.00 0.00; Cu 1.06 -1.29 -1.58; Cu -1.55 1.34 -1.17; Cu -1.51 -1.20 -1.50; Bi 0.97 2.40 -0.33; Cu -0.26 0.35 -3.01; Cu 3.31 1.24 -1.14; Cu 2.20 0.33 -3.06; Cu -0.32 2.87 -2.65; Cu 3.52 -1.21 -1.54; Cu -0.29 -2.15 -3.44; Cu -2.81 0.35 -3.03"}, "site at the step's foot": {"energy_over_the_terrace_site_eV": -0.363, "nearest_neighbours_A": "2 Cu at 2.38, 2 Cu at 2.44, 1 Cu at 2.50", "distance_beyond_the_edge's_row_A": 2.53, "height_over_the_edge's_row_A": -0.09, "most_displaced_atom_of_the_slab": "Cu, by 0.07 Å", "adatom's_Bader_charge_e": 0.01, "adatom's_Hirshfeld_moment_muB": 0.0, "change_in_the_work_function_eV": -0.07, "atoms_around_the_adatom_A": "Cu 0.00 0.00 0.00; Cu -1.31 -0.92 -1.76; Cu 1.31 -0.92 -1.76; Cu -1.26 1.58 -1.37; Cu 1.27 1.58 -1.37; Cu 0.00 -2.49 -0.28; Cu 0.00 0.58 -3.32; Bi -2.52 -2.33 0.41; Bi 2.53 -2.32 0.41; Cu 0.00 -1.88 -3.72"}, "saddle along the step's foot": {"energy_over_the_terrace_site_eV": 0.12, "nearest_neighbours_A": "1 Cu at 2.27, 1 Cu at 2.40, 1 Cu at 2.56, 1 Bi at 2.71", "distance_beyond_the_edge's_row_A": 2.37, "height_over_the_edge's_row_A": 0.16, "most_displaced_atom_of_the_slab": "Bi, by 0.31 Å", "adatom's_Bader_charge_e": 0.04, "adatom's_Hirshfeld_moment_muB": 0.0, "change_in_the_work_function_eV": -0.08, "adatom's_rough_share_of_the_motion_along_the_path": 0.87, "atoms_around_the_adatom_A": "Cu 0.00 0.00 0.00; Cu -0.03 -0.75 -2.14; Cu -0.03 1.77 -1.63; Cu -1.19 -2.21 -0.50; Bi 1.31 -2.35 0.38; Cu 2.45 -0.71 -1.89; Cu -2.54 -0.68 -1.92; Cu 2.47 1.76 -1.60; Cu -2.53 1.78 -1.60; Cu 1.25 0.79 -3.57; Cu -1.31 0.79 -3.56; Cu 0.00 -3.22 -2.40"}, "rearranged structure": {"energy_over_the_terrace_site_eV": -0.726, "nearest_neighbours_A": "1 Cu at 2.43, 2 Cu at 2.44, 2 Cu at 2.45, 1 Cu at 2.55, 1 Cu at 2.56, 1 Bi at 2.66", "distance_beyond_the_edge's_row_A": -0.03, "height_over_the_edge's_row_A": 0.02, "most_displaced_atom_of_the_slab": "Bi, by 2.34 Å, with its neighbours 1 Cu at 2.66, 1 Cu at 2.72, 2 Cu at 2.73, 1 Cu at 2.74 Å", "adatom's_Bader_charge_e": -0.07, "adatom's_Hirshfeld_moment_muB": 0.0, "change_in_the_work_function_eV": 0.02, "atoms_around_the_adatom_A": "Cu 0.00 0.00 0.00; Cu 0.00 -2.41 -0.38; Cu 2.44 0.06 0.02; Cu -2.44 0.08 0.02; Cu 1.26 -0.88 -1.90; Cu -1.26 -0.88 -1.90; Cu 1.30 1.63 -1.47; Cu -1.30 1.64 -1.47; Bi -0.01 2.55 0.76; Cu -2.50 -2.38 -0.37; Cu 2.50 -2.40 -0.36; Cu 0.00 0.66 -3.44"}}, "clean_surface": {"work_function_eV": {"r²SCAN+rVV10": 4.47, "PBEsol": 4.44, "RPBE": 4.19}}, "free_atom": {"moment_muB": {"r²SCAN+rVV10": 1.0, "PBEsol": 1.0, "RPBE": 1.0}}, "notes_on_the_results": {"doubts": ["The search met a structure in which the atom has gone beneath the surface, or displaced or reacted with its atoms, and which is 0.36 eV lower in r²SCAN+rVV10. So any barriers are those of a metastable adatom, and the barrier to that structure, which wasn't calculated, may be lower.", "In r²SCAN+rVV10 a path between sites leads down into a rearranged structure, on the corrected potential. It wasn't counted as a hop, so the atom may well sink or react before it hops, and no rates are given."]}, "run_times": ["r²SCAN+rVV10 relaxation of a bulk metal in the DFT code (1 atoms): 8 s on 8 vCPUs (AMD EPYC).", "r²SCAN+rVV10 relaxation of a clean slab (80 atoms): 460 s on 16 vCPUs (AMD EPYC).", "search for sites and paths on the learned potential PET-MAD-S v1.6.0 (81 atoms): 1,360 s on 8 vCPUs (AMD EPYC).", "r²SCAN+rVV10 single points that steer the search in the DFT code, 5 runs (81 atoms): 132 to 340 s each on 16 vCPUs (AMD EPYC, Intel Xeon).", "search for sites and paths on the learned potential PET-MAD-S v1.6.0, corrected to the DFT points so far, 4 runs (81 atoms): 376 to 1,756 s each on 8 vCPUs (AMD EPYC).", "r²SCAN+rVV10 points that settle a minimum, and its search for lower states, in the DFT code, 6 runs (81 atoms): 400 to 942 s each on 16 vCPUs (AMD EPYC, Intel Xeon).", "r²SCAN+rVV10 points that settle a saddle, and its search for lower states, in the DFT code, 7 runs (81 atoms): 418 to 1,201 s each on 16 vCPUs (AMD EPYC, Intel Xeon).", "r²SCAN+rVV10 single point of a clean slab, with the search for lower states, in the DFT code (80 atoms): 649 s on 16 vCPUs (Intel Xeon).", "r²SCAN+rVV10 states of a free atom in the DFT code (1 atoms): 31 s on 8 vCPUs (AMD EPYC).", "r²SCAN+rVV10 single points for the adatom's vibrations in the DFT code, 6 runs (81 atoms): 201 to 450 s each on 16 vCPUs (AMD EPYC, Intel Xeon).", "PBEsol relaxation of a bulk metal in the DFT code (1 atoms): 7 s on 8 vCPUs (AMD EPYC).", "PBEsol relaxation of a clean slab, 2 runs (80 atoms): 38 to 531 s each on 16 vCPUs (Intel Xeon).", "PBEsol single point of a clean slab, with the search for lower states, in the DFT code (80 atoms): 505 s on 16 vCPUs (Intel Xeon).", "PBEsol states of a free atom in the DFT code (1 atoms): 11 s on 8 vCPUs (AMD EPYC).", "PBEsol points that settle a minimum, and its search for lower states, in the DFT code, 3 runs (81 atoms): 224 to 515 s each on 16 vCPUs (AMD EPYC, Intel Xeon).", "PBEsol points that settle a saddle, and its search for lower states, in the DFT code, 6 runs (81 atoms): 248 to 935 s each on 16 vCPUs (AMD EPYC, Intel Xeon).", "RPBE relaxation of a bulk metal in the DFT code (1 atoms): 6 s on 8 vCPUs (AMD EPYC).", "RPBE relaxation of a clean slab, 2 runs (80 atoms): 47 to 506 s each on 16 vCPUs (AMD EPYC, Intel Xeon).", "RPBE single point of a clean slab, with the search for lower states, in the DFT code (80 atoms): 529 s on 16 vCPUs (AMD EPYC).", "RPBE states of a free atom in the DFT code (1 atoms): 11 s on 8 vCPUs (AMD EPYC).", "RPBE points that settle a minimum, and its search for lower states, in the DFT code, 3 runs (81 atoms): 287 to 369 s each on 16 vCPUs (AMD EPYC, Intel Xeon).", "RPBE points that settle a saddle, and its search for lower states, in the DFT code, 6 runs (81 atoms): 273 to 568 s each on 16 vCPUs (AMD EPYC, Intel Xeon)."]}